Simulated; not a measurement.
{"formula": "FrK(ClO4)2", "space_group": "R-3m", "property": "relaxed structure and formation energy", "method": {"name": "r²SCAN", "program": "dft", "known_error": "On oxides and halides in our tests, it missed measured formation enthalpies by 0.07 eV per atom and volumes by 1% on average."}, "notes": ["A learned potential took the relaxation's first steps, and DFT finished it. No distortion of lower symmetry was looked for, except any that an order of spins or orbitals brings, so the crystal may be unstable against one.", "The values with spin–orbit coupling rest on a further run, with no atom moved. All the others leave it out.", "The hull is built from a list of measured and predicted phases of these elements, in the same method. Most of those were relaxed by a learned potential and then loosely by DFT, which in a few left the potential's cell as it was.", "A label such as O1 counts that element's sites, in the structure's order.", "Our list of phases has no other structure of this formula, so none was compared.", "Nearly all the compounds of Fr from which the hull is built are copies of like elements' compounds, so a missing competing phase is likelier than usual.", "Francium has no stable isotope, so this crystal is radioactive.", "The gap in r²SCAN is typically 20 to 30% too narrow, by our tests."], "structure": {"cell": {"a": 5.797, "c": 21.931}, "sites": [["Fr", "3a", 0, 0, 0], ["K", "3b", 0, 0, 0.5], ["Cl", "6c", 0, 0, 0.2322], ["O", "6c", 0, 0, 0.1662], ["O", "18h", 0.136, 0.864, 0.2547]], "relaxed_in": "r²SCAN", "before_relaxation": {"source": "a guess, made by putting other elements into another crystal's structure, with its cell estimated from like compounds, by learned potentials and a fit to DFT's volumes", "space_group": "R-3m", "cell": {"a": 5.772, "c": 21.574}, "sites": [["Fr", "3a", 0, 0, 0], ["K", "3b", 0, 0, 0.5], ["Cl", "6c", 0, 0, 0.234], ["O", "6c", 0, 0, 0.1665], ["O", "18h", 0.1374, 0.8626, 0.2571]]}}, "values": {"formation_energy_eV_per_atom": -0.732, "energy_above_hull_meV_per_atom": 22, "band_gap_eV": 6.5, "gap_is_direct": true, "least_direct_gap_eV": 6.5, "density_g_per_cm3": 3.6, "volume_Å3_per_atom": 17.73, "magnetic_order": "none", "formation_energy_with_spin_orbit_eV_per_atom": -0.731, "band_gap_with_spin_orbit_eV": 6.51, "least_direct_gap_with_spin_orbit_eV": 6.51, "dimensions_of_bonding": 3, "is_polar": false, "nearest_neighbours_Å": {"Cl–O": 1.45, "K–O": 2.77, "Fr–O": 3.39}, "neighbours": {"Fr": "14 O (12 at 3.39 and 2 at 3.65 Å)", "K": "12 O (6 at 2.77 and 6 at 3.35 Å)", "Cl": "4 O at 1.45 Å", "O1": "1 Cl at 1.45 Å, 3 K at 3.35 Å and 1 Fr at 3.65 Å", "O2": "1 Cl at 1.45 Å, 1 K at 2.77 Å and 2 Fr at 3.39 Å"}, "shortest_distances_of_other_pairs_Å": {"K–Cl": 3.64, "Fr–Cl": 4.02}, "lowest_mixture_of_other_formulas": [{"formula": "O2", "space_group": "C2/m", "share_of_atoms": 0.667, "formation_energy_eV_per_atom": -0.028, "structure_is_from": "the Materials Project"}, {"formula": "FrCl", "space_group": "Pm-3m", "share_of_atoms": 0.167, "formation_energy_eV_per_atom": -2.17, "structure_is_by_analogy": true}, {"formula": "KCl", "space_group": "Fm-3m", "share_of_atoms": 0.167, "formation_energy_eV_per_atom": -2.238, "structure_is_from": "the Materials Project"}], "energy_above_that_mixture_meV_per_atom": 22}, "notes_on_the_results": {"notes": ["The formation energy is relative to bcc Fr (a calculated form, as the solid has never been made), bcc K, Cl₂ molecules and O₂ molecules.", "The relaxed crystal is itself among the listed phases, one built by analogy with a form of CsKCl₂O₈.", "No moments survive from a start with parallel spins.", "The band gap is direct, at Γ. The valence bands are as high at a point near k = (0.14, 0, 0), to within 0.01 eV. Here k is in the reciprocal axes of the conventional cell."]}, "run_times": {"relaxation_and_ground_state": ["The learned potential PET-MAD, first guess at the structure, which DFT may not use (12 atoms): 17 s on 4 vCPUs (AMD EPYC).", "r²SCAN single point, 3 runs (12 atoms): from 7 s (36 k-points) to 34 s (50 k-points, spin-polarised) on 4 vCPUs (Intel Xeon), summing to 65 s.", "r²SCAN relaxation (12 atoms, 50 k-points, 8 steps): 42 s on 4 vCPUs (Intel Xeon).", "r²SCAN single point with band energies, 2 runs (12 atoms, 50 k-points): 9 s (bands at 14 k-points) and 22 s (bands at 49 k-points) on 4 vCPUs (Intel Xeon).", "r²SCAN+SOC single point with band energies (12 atoms, 36 k-points, bands at 10 k-points): 18 s on 16 vCPUs (Intel Xeon).", "Together these used 15 vCPU-minutes."]}}